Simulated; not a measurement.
{"formula": "C22H8I2O2", "space_group": "P2_1/c", "property": "electric field gradients and quadrupole couplings", "method": {"name": "r²SCAN+rVV10", "program": "dft", "known_error": "In our tests on 74 crystals, 83 quadrupole couplings of various elements lay typically 10% from the measured ones, and within 25% four times in five, though small ones can be far off."}, "notes": ["The gradients are for atoms at rest. Vzz is the tensor's principal value of largest size. A coupling is the size of eQVzz/h, for the isotope's tabulated quadrupole moment Q (Stone, IAEA, INDC(NDS)-0833, 2021). A site's number counts its element's sites in the structure's order.", "Spin–orbit coupling is left out, which can move the gradients at and beside I. In our tests it moved some heavy elements' by next to nothing, and Bi's in Bi₂Se₃ by over half.", "Our tests had no ²H. Where water or a CH₃, NH₃ or NH₄ group turns, a measured coupling is an average, and can be far smaller."], "caution": "The crystal's structure or ground state is in some doubt; see the notes after the results.", "structure": {"cell": {"a": 4.194, "b": 20.837, "c": 8.836, "beta": 99.44}, "sites": [["C", "4e", 0.0192, 0.1455, 0.069], ["C", "4e", 0.0442, 0.5334, 0.5099], ["C", "4e", 0.1038, 0.0803, 0.0905], ["C", "4e", 0.2113, 0.6642, 0.5513], ["C", "4e", 0.2369, 0.0886, 0.6194], ["C", "4e", 0.2854, 0.5523, 0.6339], ["C", "4e", 0.3265, 0.0244, 0.6408], ["C", "4e", 0.3567, 0.0627, 0.2199], ["C", "4e", 0.3738, 0.6182, 0.6563], ["C", "4e", 0.3836, 0.1345, 0.7195], ["C", "4e", 0.4401, 0.5059, 0.7378], ["H", "4e", 0.0519, 0.1028, 0.5246], ["H", "4e", 0.1435, 0.18, 0.1496], ["H", "4e", 0.2178, 0.5128, 0.0639], ["H", "4e", 0.3116, 0.1843, 0.7029], ["O", "4e", 0.4931, 0.1032, 0.3094], ["I", "4e", 0.3167, 0.7379, 0.083]], "relaxed_in": "r²SCAN+rVV10", "starting_structure": "a measured one from the Crystallography Open Database"}, "values": {"sites": {"C1": {"Vzz_1e21_V_per_m2": 3.02, "asymmetry": 0.23}, "C2": {"Vzz_1e21_V_per_m2": 2.65, "asymmetry": 0.22}, "C3": {"Vzz_1e21_V_per_m2": 2.53, "asymmetry": 0.22}, "C4": {"Vzz_1e21_V_per_m2": -2.92, "asymmetry": 0.08}, "C5": {"Vzz_1e21_V_per_m2": 3.27, "asymmetry": 0.08}, "C6": {"Vzz_1e21_V_per_m2": 2.48, "asymmetry": 0.12}, "C7": {"Vzz_1e21_V_per_m2": 3.81, "asymmetry": 0.01}, "C8": {"Vzz_1e21_V_per_m2": 4.27, "asymmetry": 0.22}, "C9": {"Vzz_1e21_V_per_m2": 2.52, "asymmetry": 0.31}, "C10": {"Vzz_1e21_V_per_m2": 3.57, "asymmetry": 0.23}, "C11": {"Vzz_1e21_V_per_m2": 2.31, "asymmetry": 0.34}, "H1": {"Vzz_1e21_V_per_m2": 2.8, "asymmetry": 0.07, "isotope": "2H", "quadrupole_coupling_size_MHz": 0.193, "highest_NQR_line_MHz": 0.148}, "H2": {"Vzz_1e21_V_per_m2": 2.82, "asymmetry": 0.05, "isotope": "2H", "quadrupole_coupling_size_MHz": 0.195, "highest_NQR_line_MHz": 0.149}, "H3": {"Vzz_1e21_V_per_m2": 2.89, "asymmetry": 0.03, "isotope": "2H", "quadrupole_coupling_size_MHz": 0.2, "highest_NQR_line_MHz": 0.151}, "H4": {"Vzz_1e21_V_per_m2": 2.81, "asymmetry": 0.06, "isotope": "2H", "quadrupole_coupling_size_MHz": 0.194, "highest_NQR_line_MHz": 0.149}, "O": {"Vzz_1e21_V_per_m2": -17.2, "asymmetry": 0.12, "isotope": "17O", "quadrupole_coupling_size_MHz": 10.7, "highest_NQR_line_MHz": 3.19}, "I": {"Vzz_1e21_V_per_m2": 112, "asymmetry": 0.13, "Vzz_axis": "towards a neighbouring C", "isotope": "127I", "quadrupole_coupling_size_MHz": 1861, "highest_NQR_line_MHz": 556}}}, "ground_state": {"method": "r²SCAN+rVV10", "program": "dft", "energy_above_hull_meV_per_atom": 214, "magnetic_order": "none"}, "notes_on_the_results": {"notes": ["Among the atoms of I, Vzz lies along 2 different directions.", "By Löwdin's projections, I's p orbital along the axis of Vzz holds 1.06 electrons, and the two across it 1.93 each on average. These counts move charge from anions to cations, so they compare only between sites with like neighbours, and to about 0.03 electron. In our tests such counts followed large changes of a gradient, but not always those of about 10%.", "The remaining notes are on the crystal's structure and ground state.", "Its volume ends 5% smaller than in the measured structure from which it began. The calculation leaves out thermal and zero-point expansion.", "In our tests on crystals of molecules, so narrow a gap in r²SCAN+rVV10 was typically 25 to 40% narrower than HSE06's, which may itself be too narrow."]}, "run_times": {"this_property": ["r²SCAN+rVV10 single point with electric field gradients (68 atoms, 54 k-points): 61 s on 16 vCPUs (Intel Xeon).", "r²SCAN+rVV10 single point (68 atoms, 54 k-points): 69 s on 16 vCPUs (Intel Xeon).", "Together these used 35 vCPU-minutes."]}}